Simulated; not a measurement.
{"material": "AlN with Gd on 16.7% of the cation sites, as a (0001) film at -2% biaxial strain", "wanted": "its permittivity, stiffness and piezoelectric constants", "series": ["AlN with 8 X on cation sites, in a cell of 48 formula units, as a film at -2% strain: the element X changes", "AlN with n Gd on cation sites, in a cell of 48 formula units, as a film at -2% strain: the number n changes", "AlN with 8 Gd on cation sites, in a cell of 48 formula units, as a film: the strain changes"], "method": "Plane-wave PAW DFT in our DFT code, at 0 K, in a neutral periodic cell of 48 formula units, Al40Gd8N48, with a smooth cutoff centred at 570 eV (510 in HSE06). Structures were searched with the learned potential PET-MAD, and relaxed on the forces of r²SCAN+rVV10. The cations are in one fixed quasi-random arrangement. The film is a bulk cell with no surfaces, whose plane is held at this strain from the same composition's stress-free wurtzite phase (positive is tensile). Its height is free. The 4f shell of Gd is held in the core. Values in r²SCAN, PBEsol and LDA are each relaxed again in that functional, on its own lattice. Gaps are between the last filled and the first empty level on four k-points that include Γ, after a search for lower electronic states, and HSE06's are on the r²SCAN+rVV10 structures. Optical permittivities and Born charges are by perturbation theory, on k-points that our DFT code refines. The ions' harmonic response, the stiffness and the Berry phases are by finite differences on the k-point (¼, ¼, ¼).", "definitions": "Permittivities are relative and at fixed strain, stiffnesses are at fixed field, and piezoelectric constants are the proper ones. All are those of one domain, with no part from moving walls, hopping defects or a change of phase. Axis 3 is c, from a cation to the anion that it bonds along c, and the tensors are averaged about it. d33f = e33/C33 and e31f = e31 − e33·C13/C33 are a clamped film's, kt² = e33²/(e33² + ε₀·ε33·C33), and the sound speed is the longitudinal one at open circuit. Stiffnesses are the slopes of the stress in the strained state, and C13 is that of σ3. The effective polar frequency is that at which one vibration with all the Born charges' strength would give the ions' part of the permittivity. The shifts are means along axis 3, for a field or a strain along it, and linearity is tested only there. Coordinations are Hoppe's effective ones.", "known_errors": ["Mean errors of r²SCAN+rVV10 against measurements at room temperature, with marks that were set beforehand: undoped wurtzites' stiffness, 5% on 15 values (mark 10%); undoped wurtzites' piezoelectric constants, 17% on 6 values (mark 20%); undoped wurtzites' static permittivity, 8% on 5 values (mark 15%); AlScN's stiffness, 5% on 14 values (mark 10%) and 8% on 6 changes with doping (mark 50%); AlScN's piezoelectric constants e, 10% on 11 values (mark 20%) and 22% on 2 changes with doping (mark 50%); AlScN's piezoelectric constants d, 13% on 7 values (mark 30%); d33 in wurtzite alloys other than AlScN, 57% on 4 values (mark 30%), which misses; their gain in d33, 37% on 6 changes with doping (mark 50%); AlN alloys' coupling, 36% on 7 values (mark 30%) and 65% on 2 changes with doping (mark 50%), which misses; AlN alloys' sound speed, 6% on 5 values (mark 7%) and 20% on 3 changes with doping (mark 50%); AlN alloys' static permittivity, 19% on 8 values (mark 20%); wurtzites' optical permittivity, 12% on 11 values (mark 10%) and 37% on 5 changes with doping (mark 50%), which misses.", "For AlN and its alloys alone, the sizes were off by these amounts: static permittivity −35 to +15% (9 values); constants e −13 to +24% (14 values); constants d −22 to +28% (9 values); coupling −4 to +94% (7 values); stiffness −16 to +14% (19 values); optical permittivity −6 to −3% (3 values).", "Most alloys' measured values are films' or resonators', and laboratories differ by up to about half, so that error may not all be the method's. Strained films, GaN's piezoelectric constants and hosts other than AlN, GaN and ZnO weren't checked against measurements.", "Against denser k-meshes, in three alloys, the semilocal permittivities, stiffnesses and e33 moved by 0.2% at most, and the shears' e by under 2%.", "In 8 polar cells VASP, along our DFT code's patterns of shifts, differed on average by 12.6% in the ions' part of ε33, 1.2% in e33 and 0.3% in C33.", "In 12 nitride alloys, the standard deviation between two or three quasi-random arrangements was 0 to 8% in e33, 1 to 12% in d33f and 0 to 5% in ε33."], "phases": {"wurtzite": {"static_permittivity_33": {"r²SCAN+rVV10": 10.95, "r²SCAN": 11.01, "PBEsol": 11.6, "LDA": 11.36}, "static_permittivity_11": {"r²SCAN+rVV10": 9.23, "r²SCAN": 9.23, "PBEsol": 9.79, "LDA": 9.64}, "optical_permittivity_33": {"r²SCAN+rVV10": 4.99, "r²SCAN": 4.97, "PBEsol": 5.45, "LDA": 5.37}, "optical_permittivity_11": {"r²SCAN+rVV10": 4.84, "r²SCAN": 4.81, "PBEsol": 5.28, "LDA": 5.21}, "e33_C_per_m2": {"r²SCAN+rVV10": 1.19, "r²SCAN": 1.14, "PBEsol": 1.27, "LDA": 1.32}, "e31_C_per_m2": {"r²SCAN+rVV10": -0.75, "r²SCAN": -0.73, "PBEsol": -0.77, "LDA": -0.79}, "e15_C_per_m2": {"r²SCAN+rVV10": -0.58, "r²SCAN": -0.55, "PBEsol": -0.58, "LDA": -0.61}, "d33f_pm_per_V": {"r²SCAN+rVV10": 3.52, "r²SCAN": 3.4, "PBEsol": 4.05, "LDA": 4.04}, "e31f_C_per_m2": {"r²SCAN+rVV10": -1.18, "r²SCAN": -1.14, "PBEsol": -1.25, "LDA": -1.3}, "thickness_coupling_kt2_percent": {"r²SCAN+rVV10": 4.1, "r²SCAN": 3.8, "PBEsol": 4.8, "LDA": 5.0}, "C33_GPa": {"r²SCAN+rVV10": 337, "r²SCAN": 336, "PBEsol": 313, "LDA": 328}, "C11_GPa": {"r²SCAN+rVV10": 335, "r²SCAN": 335, "PBEsol": 313, "LDA": 326}, "C12_GPa": {"r²SCAN+rVV10": 158, "r²SCAN": 155, "PBEsol": 152, "LDA": 160}, "C13_GPa": {"r²SCAN+rVV10": 121, "r²SCAN": 119, "PBEsol": 120, "LDA": 127}, "C44_GPa": {"r²SCAN+rVV10": 81, "r²SCAN": 82, "PBEsol": 74, "LDA": 77}, "sound_speed_along_c_km_per_s": {"r²SCAN+rVV10": 8.71, "r²SCAN": 8.7, "PBEsol": 8.43, "LDA": 8.54}, "gap_eV": {"r²SCAN+rVV10": 3.78, "r²SCAN": 3.8, "PBEsol": 3.14, "LDA": 3.33, "HSE06": 4.51}, "lattice_constants_A": {"r²SCAN+rVV10": [3.163, 5.183], "r²SCAN": [3.168, 5.19], "PBEsol": [3.169, 5.185], "LDA": [3.144, 5.144]}, "what_explains_them_in_r²SCAN+rVV10": {"c_over_a": 1.639, "mean_u": 0.3784, "least_and_most_buckling_of_a_column_A": [0.24, 0.77], "volume_per_cation_site_A3": 22.45, "density_g_per_cm3": 4.638, "by_element": {"Al": {"coordination": 4.0, "bond_A": 1.892, "bader_charge_e": 2.49, "born_charge_11_33_e": [2.58, 2.7], "shift_against_N_pm_per_MV_per_cm": 0.23, "shift_against_N_pm_per_percent_of_strain": 0.64}, "Gd": {"coordination": 4.0, "bond_A": 2.218, "bader_charge_e": 1.86, "born_charge_11_33_e": [3.26, 3.39], "shift_against_N_pm_per_MV_per_cm": 0.37, "shift_against_N_pm_per_percent_of_strain": 2.19}, "N": {"coordination": 3.6, "bond_A": 1.906, "bader_charge_e": -2.39, "born_charge_11_33_e": [-2.7, -2.81]}}, "mean_stress_in_the_plane_GPa": -7.7, "effective_polar_frequency_11_33_per_cm": [608, 545], "ions'_part_of_the_permittivity_33": {"linear": 5.96, "between fields of ±1 MV/cm": 5.95}, "with_the_ions_clamped": {"e33_C_per_m2": -0.64, "C33_GPa": 439}, "ions'_part_of_e33_C_per_m2": {"linear": 1.83, "between strains of ±0.5%": 1.83}}}}, "changes": {"from": "AlN with Gd on 16.7% of the cation sites, as a (0001) film at 0% biaxial strain", "the wurtzite phase's static permittivity along c": {"r²SCAN+rVV10": -0.46, "r²SCAN": -0.46, "PBEsol": -0.56, "LDA": -0.52, "methods_agree_on_the_sign": "yes"}, "the wurtzite phase's e33, in C/m²": {"r²SCAN+rVV10": -0.39, "r²SCAN": -0.4, "PBEsol": -0.44, "LDA": -0.45, "methods_agree_on_the_sign": "yes"}, "the wurtzite phase's d33 with its plane clamped, in pm/V": {"r²SCAN+rVV10": -1.72, "r²SCAN": -1.7, "PBEsol": -2.13, "LDA": -2.07, "methods_agree_on_the_sign": "yes"}, "the wurtzite phase's thickness coupling kt², in %": {"r²SCAN+rVV10": -3.5, "r²SCAN": -3.4, "PBEsol": -4.1, "LDA": -4.3, "methods_agree_on_the_sign": "yes"}, "the wurtzite phase's C33, in GPa": {"r²SCAN+rVV10": 35, "r²SCAN": 35, "PBEsol": 37, "LDA": 38, "methods_agree_on_the_sign": "yes"}}, "r²SCAN+rVV10_structure_of_the_wurtzite_phase": {"cell_A": [[9.489, 0.0, 0.0], [0.0, 10.957, 0.0], [0.0, 0.0, 10.365]], "fractional_positions": {"Al": "0.0028 0.0002 0.9976; 0.1612 0.2472 0.9962; 0.9960 0.1612 0.2436; 0.1618 0.4082 0.2428; 0.9920 0.9996 0.4984; 0.1517 0.2519 0.4931; 0.9957 0.1655 0.7476; 0.1610 0.4071 0.7537; 0.0086 0.5045 0.9930; 0.1586 0.7547 0.0046; 0.0044 0.6759 0.2461; 0.1580 0.9267 0.2452; 0.9941 0.5011 0.5089; 0.1514 0.7583 0.5007; 0.9947 0.6686 0.7496; 0.1533 0.9209 0.7551; 0.3279 0.9991 0.9985; 0.4982 0.2521 0.0069; 0.3281 0.1759 0.2421; 0.5106 0.4006 0.2452; 0.5074 0.2452 0.4892; 0.3266 0.1576 0.7522; 0.3287 0.4902 0.0164; 0.4981 0.7522 0.9979; 0.5024 0.9283 0.2544; 0.5096 0.7550 0.5146; 0.5007 0.9197 0.7522; 0.8320 0.2540 0.9890; 0.6715 0.1602 0.2564; 0.6753 0.9957 0.4988; 0.8328 0.2482 0.5082; 0.6668 0.1602 0.7390; 0.8415 0.4190 0.7505; 0.6674 0.5020 0.9997; 0.8445 0.7503 0.9932; 0.8430 0.9194 0.2553; 0.6765 0.5000 0.5148; 0.8354 0.7483 0.5098; 0.6760 0.6728 0.7529; 0.8402 0.9147 0.7448", "Gd": "0.3310 0.0081 0.4969; 0.5100 0.3944 0.7577; 0.3293 0.6723 0.2422; 0.3304 0.4878 0.4817; 0.3241 0.6715 0.7541; 0.6703 0.0046 0.0003; 0.8482 0.4117 0.2551; 0.6703 0.6773 0.2539", "N": "0.9974 0.0041 0.1824; 0.1557 0.2462 0.1800; 0.9919 0.1629 0.4339; 0.1245 0.4064 0.4213; 0.9967 0.0056 0.6836; 0.1616 0.2438 0.6847; 0.9970 0.1651 0.9326; 0.1669 0.4111 0.9390; 0.0304 0.5195 0.1729; 0.1469 0.7717 0.1819; 0.9949 0.6629 0.4358; 0.1404 0.9135 0.4255; 0.0062 0.5016 0.6943; 0.1349 0.7670 0.6810; 0.0057 0.6661 0.9318; 0.1644 0.9176 0.9407; 0.3306 0.0074 0.1950; 0.5068 0.2358 0.1884; 0.3273 0.2032 0.4217; 0.5383 0.4049 0.4315; 0.3247 0.9921 0.7112; 0.4925 0.2095 0.6660; 0.3325 0.1685 0.9405; 0.4961 0.4184 0.9681; 0.3368 0.4677 0.2031; 0.5013 0.7828 0.1709; 0.3316 0.6928 0.4694; 0.5218 0.9083 0.4352; 0.3188 0.4812 0.6922; 0.5221 0.7615 0.6936; 0.3276 0.6601 0.9804; 0.4792 0.9091 0.9306; 0.6740 0.9980 0.2154; 0.8294 0.2261 0.1715; 0.6741 0.1618 0.4410; 0.8342 0.4141 0.4716; 0.6725 0.9958 0.6916; 0.8316 0.2503 0.6920; 0.6589 0.1957 0.9178; 0.8391 0.4216 0.9410; 0.6563 0.4922 0.1773; 0.8562 0.7650 0.1752; 0.6689 0.6638 0.4689; 0.8355 0.9099 0.4423; 0.6865 0.5109 0.6969; 0.8366 0.7515 0.6917; 0.6694 0.6702 0.9428; 0.8568 0.9081 0.9251"}}, "run_times": ["one phase's search with PET-MAD, and its r²SCAN+rVV10 relaxations in our DFT code (96 atoms): 171 s on 4 vCPUs (AMD EPYC).", "one phase's search with PET-MAD, and its r²SCAN+rVV10 relaxations in our DFT code (96 atoms): 135 s on 8 vCPUs (AMD EPYC).", "one phase's r²SCAN+rVV10 relaxations in our DFT code as a clamped film, with starts and steps from PET-MAD (96 atoms): 162 s on 8 vCPUs (AMD EPYC).", "r²SCAN+rVV10 relaxations and responses to fields and strains, for 1 phase, in our DFT code (96 atoms): 441 s on 16 vCPUs (AMD EPYC).", "the phases relaxed again in r²SCAN, in our DFT code, with steps from PET-MAD (96 atoms): 48 s on 8 vCPUs (AMD EPYC).", "r²SCAN relaxations and responses to fields and strains, for 1 phase, in our DFT code (96 atoms): 364 s on 16 vCPUs (AMD EPYC).", "the phases relaxed again in PBEsol, in our DFT code, with steps from PET-MAD (96 atoms): 67 s on 8 vCPUs (AMD EPYC).", "PBEsol relaxations and responses to fields and strains, for 1 phase, in our DFT code (96 atoms): 388 s on 16 vCPUs (AMD EPYC).", "the phases relaxed again in LDA, in our DFT code, with steps from PET-MAD (96 atoms): 59 s on 8 vCPUs (AMD EPYC).", "LDA relaxations and responses to fields and strains, for 1 phase, in our DFT code (96 atoms): 247 s on 16 vCPUs (AMD EPYC).", "HSE06 single points in our DFT code, with a search for lower electronic states (96 atoms): 11 s on one H200."]}